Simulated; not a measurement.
{"formula": "VS3", "space_group": "P2_1/m", "property": "surface energy and band edges", "of": {"face": "(1 0 -3)", "termination": "S (out of VS), with S at 1.13 Å, S at 1.25 Å, V (out of VS) at 1.81 Å and VS at 2.68 Å beneath it as cut"}, "method": {"name": "r²SCAN+rVV10 on a slab, with HSE06 for the band edges that are marked so", "program": "dft", "known_error": "Magnets with a gap are untested, and on ten faces of other crystals ionisation energies were on average 0.8 eV too low in r²SCAN and 0.4 eV off in HSE06, and up to 1.7 and 1.1 too low."}, "notes": ["The slab was started in the crystal's magnetic order, and no other was tried at the face.", "The band edges are the crystal's own, and leave out the face's states in the gap.", "Layers, chains or molecules can stay where they began, with forces under the limit, so the outer atoms' moves are unsure.", "The moments are sizes, for each element's outermost atoms, however deep those lie. Each is within a sphere whose radius is about 0.4 of its atom's shortest bond, so a change in that bond at the face changes the value by that alone.", "The cut isn't flat, but goes round some atoms.", "The cut breaks 3.7 V–S (2.60 Å) bonds per nm², for the two new faces together.", "The slab's atoms weren't shaken in DFT, so any distortion that orders the orbitals at the face may have been missed. In our tests with a U on six faces whose ions have a choice of orbitals, shaking lowered two surface energies, by 12 and 23%.", "The slab is bare and stoichiometric. A learned potential (PET-OMat) chose its cut, and r²SCAN+rVV10 relaxed it from the crystal's own positions, with its middle held. A reconstruction may have been missed.", "The remaining notes are on the crystal's structure and ground state.", "Without a U, the gap in r²SCAN+rVV10 of a compound with moments on an open d shell can be several times too narrow.", "r²SCAN+rVV10 can choose the wrong magnetic order, or give one to a crystal that really has none."], "caution": "Some of these results are doubtful; see the notes after them.", "structure": {"cell": {"a": 4.859, "b": 3.341, "c": 8.851, "beta": 97.57}, "sites": [["V", "2e", 0.2143, 0.25, 0.3495], ["S", "2e", 0.0349, 0.25, 0.8182], ["S", "2e", 0.6263, 0.25, 0.8242], ["S", "2e", 0.7382, 0.25, 0.4535]], "relaxed_in": "r²SCAN+rVV10", "starting_structure": "a calculated one from the Alexandria database", "slab": {"atoms": 112, "thickness_A": 18.6, "surface_cell": {"a": 6.68, "b": 16.38, "gamma": 78.1}}}, "values": {"surface_energy_J_per_m2": 0.25, "ionisation_energy_eV": 5.09, "electron_affinity_eV": 4.63, "ionisation_energy_hse06_eV": 5.82, "electron_affinity_hse06_eV": 4.28, "gap_at_face_eV": 0.11, "empty_surface_states_below_conduction_bottom_eV": 0.35, "tensile_surface_stress_averaged_over_directions_N_per_m": 0.2, "outer_atoms_move_out_from_slab_middle_A": {"S": -0.03}, "moment_within_spheres_of_topmost_atoms_μB": {"V": 1.04}, "their_moment_within_spheres_in_the_crystal_μB": {"V": 1.07}}, "ground_state": {"method": "r²SCAN+rVV10", "program": "dft", "energy_above_hull_meV_per_atom": 23, "magnetic_order": "antiferromagnetic"}, "notes_on_the_results": {"notes": ["Relaxed in a learned potential, the crystal itself gains a little by distorting, which may have lowered this surface energy by up to 0.03 J/m².", "The remaining notes are on the crystal's structure and ground state.", "Learned potentials relaxed some other structures of this formula and put them higher, and DFT didn't calculate them, so one may still be lower."]}, "run_times": {"this_property": ["The learned potential PET-OMat, first guess at the structure, which DFT may not use (16 atoms): 12 s on 4 vCPUs (Intel Xeon).", "The learned potential PET-OMat, screening and relaxations of candidate slabs, 3 runs (at most 96 atoms): from 76 s (1 face) to 5.8 min (14 faces) on 16 vCPUs, summing to 9.0 min.", "r²SCAN+rVV10 relaxation in a fixed cell (32 atoms, 16 k-points, spin-polarised, cell with vacuum, 4 steps): 4 s on one H100 GPU.", "r²SCAN+rVV10 relaxation in a fixed cell, 5 runs (spin-polarised, cell with vacuum): from 37 s (48 atoms, 16 k-points, 2 steps) to 4.7 min (96 atoms, 8 k-points, 5 steps) on 16 vCPUs (Intel Xeon), summing to 14 min.", "r²SCAN+rVV10 single point, 2 runs (spin-polarised): 3 s (16 atoms, 100 k-points) and 3 s (32 atoms, 25 k-points, cell with vacuum) on one H100 GPU.", "r²SCAN+rVV10 single point, 13 runs (spin-polarised): from 14 s (32 atoms, 9 k-points, cell with vacuum) to 12 min (96 atoms, 36 k-points, cell with vacuum) on 16 vCPUs, summing to 29 min.", "r²SCAN+rVV10 single point with band energies, 5 runs (spin-polarised): from 6 s (16 atoms, 24 k-points, bands at 1 k-point) to 5.9 min (112 atoms, 10 k-points, bands at 17 k-points, cell with vacuum) on 16 vCPUs (Intel Xeon), summing to 14 min.", "HSE06 single point with band energies (16 atoms, 24 k-points, bands at 2 k-points, spin-polarised): 28 s on 16 vCPUs (AMD EPYC).", "HSE06 single point, 3 runs (spin-polarised, cell with vacuum): from 2.2 min (32 atoms, 9 k-points) to 18 min (64 atoms, 6 k-points) on 16 vCPUs (Intel Xeon), summing to 27 min.", "r²SCAN+rVV10 relaxation in a fixed cell, with its SCF unconverged (64 atoms, 8 k-points, spin-polarised, cell with vacuum): 20 min on 16 vCPUs (Intel Xeon).", "r²SCAN+rVV10 relaxation in a fixed cell, unfinished (64 atoms, 8 k-points, spin-polarised, cell with vacuum): 5.0 h on 32 vCPUs (Intel Xeon).", "Together these used 190 vCPU-hours and 9 s of an H100.", "These runs were for 4 cuts of its faces together."]}}